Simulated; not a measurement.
{"formula": "Hg2Cd3SeS4", "space_group": "I-4m2", "property": "quasiparticle band gap", "method": {"name": "G₀W₀ from r²SCAN, without phonons or spin–orbit coupling, but for the values that name the coupling", "program": "dft", "known_error": "In our tests on 16 semiconductors with heavy atoms, none an oxide, G₀W₀ from r²SCAN missed the measured band gap by 0.2 eV on average without spin–orbit coupling, and by 0.13 with it."}, "notes": ["For the gap with spin–orbit coupling, each band edge is moved as the coupling moves it in r²SCAN.", "The DFT code gives the quasiparticle levels, and our own scripts extrapolate them in plane waves and k-points and interpolate them onto a denser mesh of k-points."], "values": {"band_gap_eV": 1.08, "gap_type": "direct", "valence_top_at": "Γ", "conduction_bottom_at": "Γ", "least_direct_gap_eV": 1.08, "numerical_error_eV": 0.08, "quasiparticle_weight_at_valence_top": 0.72, "quasiparticle_weight_at_conduction_bottom": 0.76, "gap_between_the_same_states_in_r²SCAN_eV": 0.53, "gap_between_the_same_states_with_bare_exchange_eV": 5.9, "band_gap_with_spin_orbit_eV": 1.04, "least_direct_gap_with_spin_orbit_eV": 1.04}, "structure": {"cell": {"a": 4.186, "c": 29.56}, "sites": [["Hg", "4e", 0, 0, 0.1953], ["Cd", "2a", 0, 0, 0], ["Cd", "4e", 0, 0, 0.4029], ["Se", "2c", 0, 0.5, 0.25], ["S", "4f", 0, 0.5, 0.0486], ["S", "4f", 0, 0.5, 0.6455]], "relaxed_in": "r²SCAN+rVV10", "starting_structure": "a calculated one, made by putting other elements into a structure from the Materials Project or the Crystallography Open Database and relaxing it with the learned potential PET-OMat"}, "ground_state": {"method": "r²SCAN+rVV10", "program": "dft", "energy_above_hull_meV_per_atom": 20, "band_gap_eV": 0.49, "band_gap_with_spin_orbit_eV": 0.45, "magnetic_order": "none"}, "notes_on_the_results": {"notes": ["G₀W₀ starts from r²SCAN without rVV10, whose gap on this structure is 0.53 eV.", "On 72 k-points, with the screening and the empty bands cut off at 100 eV, G₀W₀'s gap is an unconverged 0.85 eV. Extrapolating the mesh, from 25 and 72 points, changes that by +0.07 eV. Extrapolating the basis, by runs with harder PAW files and cutoffs of up to 260 eV on a coarser mesh, and by a remainder that is fitted to higher cutoffs in small cells, changes it by +0.16 eV. The numerical error is about ±0.08 eV, mostly from the k-mesh."]}, "run_times": {"this_property": ["G₀W₀@r²SCAN quasiparticle energies with their ground state, 4 runs (10 atoms): from 20 s (2×2×2 k-mesh, 658 bands, 100 eV screening cutoff) to 63 s (2×2×2 k-mesh, 1,316 bands, 165 eV screening cutoff) on 4 vCPUs (AMD EPYC), summing to 2.9 min.", "G₀W₀@r²SCAN quasiparticle energies with their ground state, 2 runs (10 atoms): 54 s (72 k-points, 658 bands, 100 eV screening cutoff) and 57 s (2×2×2 k-mesh, 2,535 bands, 260 eV screening cutoff) on 16 vCPUs (AMD EPYC).", "r²SCAN+rVV10 single point with band energies, 2 runs (10 atoms, 128 k-points): 16 s (bands at 1 k-point) and 22 s (bands at 15 k-points) on 4 vCPUs (Intel Xeon).", "r²SCAN single point, 2 runs (10 atoms): 9 s (49 k-points) and 26 s (243 k-points) on 4 vCPUs (AMD EPYC).", "r²SCAN single point with band energies, 3 runs (10 atoms, 128 k-points): from 7 s (bands at 1 k-point) to 31 s (bands at 74 k-points) on 4 vCPUs (AMD EPYC), summing to 55 s.", "r²SCAN+SOC single point with band energies (10 atoms, 81 k-points, with a search for the band edges over many further k-points): 1.9 min on 4 vCPUs (Intel Xeon Platinum 8488C).", "Together these used 57 vCPU-minutes."]}}